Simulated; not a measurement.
{"formula": "RbTaSBr4", "space_group": "C2", "property": "band gap", "method": {"name": "HSE06, without phonons or spin–orbit coupling, but for the values that name the coupling", "program": "dft", "known_error": "We have no test on such crystals, and in our tests on other compounds of early transition metals HSE06 was usually wider than the measured gap, mostly an edge of absorption, by 0.4 to 1.0 eV."}, "notes": ["HSE06's band edges were sought on its k-mesh, at points where the ground state's bands lie at or near their edges, and where its own levels pointed to a narrower gap. So a place that symmetry doesn't fix is usually taken from those bands, and is only rough.", "The change that spin–orbit coupling makes to the gap is from HSE06 made self-consistent with it.", "Coordinates of k are in the reciprocal axes of the conventional cell."], "caution": "The crystal's structure or ground state is in some doubt; see the notes after the results.", "values": {"band_gap_eV": 2.93, "gap_type": "indirect", "valence_top_at": "near k = (0.12, 0.58, −0.08)", "conduction_bottom_at": "zone-boundary point k = (1, 0, 0)", "least_direct_gap_eV": 3.1, "least_direct_gap_at": "near k = (1, 0.39, 0)", "band_gap_with_spin_orbit_eV": 2.87, "least_direct_gap_with_spin_orbit_eV": 3.05}, "structure": {"cell": {"a": 12.012, "b": 5.156, "c": 7.323, "beta": 109.76}, "sites": [["Rb", "2a", 0, 0, 0], ["Ta", "2b", 0, 0.4178, 0.5], ["S", "2b", 0, 0.9983, 0.5], ["Br", "4c", 0.1487, 0.5061, 0.3335], ["Br", "4c", 0.1608, 0.5075, 0.8228]], "relaxed_in": "r²SCAN+rVV10", "starting_structure": "a calculated one, made by putting other elements into a structure from the Materials Project or the Crystallography Open Database and relaxing it with the learned potential PET-OMat"}, "ground_state": {"method": "r²SCAN+rVV10", "program": "dft", "energy_above_hull_meV_per_atom": 24, "band_gap_eV": 2.23, "band_gap_with_spin_orbit_eV": 2.17, "magnetic_order": "none"}, "notes_on_the_results": {"notes": ["The remaining notes are on the crystal's structure and ground state.", "The crystal's strongest bonds, judged by their lengths, formed layers before its relaxation, and now form a three-dimensional network."]}, "run_times": {"this_property": ["HSE06 single point with band energies, 2 runs (7 atoms): 12 s (30 k-points, bands at 3 k-points) and 16 s (48 k-points, bands at 5 k-points) on 16 vCPUs (AMD EPYC).", "HSE06+SOC single point with band energies (7 atoms, 30 k-points, bands at 3 k-points): 65 s on 16 vCPUs (AMD EPYC).", "Together these used 25 vCPU-minutes."]}}